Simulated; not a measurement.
{"material": "amorphous Zr₀.₉La₀.₁O₁.₉₅ on SiGe", "family": "amorphous insulators on silicon, germanium and other cubic channels", "design": {"channel": "SiGe", "host": "Zr", "guest": "La", "share": 0.1, "nitrogen": 0}, "what": "one periodic stack of amorphous Zr₀.₉La₀.₁O₁.₉₅ and SiGe(001), with two interfaces", "formula": "La4Zr35Ge44O92Si44", "method": "A stack is periodic, with two abrupt interfaces on SiGe(001), and has no native oxide, interlayer, hydrogen or fixed charge. The insulator has just enough extra anions to take the electrons of the faces' cut bonds. The channel is an unstrained, ordered cell of eight atoms, and not a random alloy. The insulator was melted and quenched between the faces by the learned potential PET-MAD, with every mass set to 25 u, under restraints that keep the channel whole, its back bonds free of anions, the anions apart and the film unpolarised. Then r²SCAN relaxed it for up to about eight steps at one k-point, with the channel's inner planes held, and lined up the two sides by the potentials at their atoms. The insulator's edges are medians over 6 cells of the glass alone, which PET-MAD quenched and r²SCAN relaxed. They are from PBE0 with 1/ε∞ of exact exchange, in one snapshot of PET-MAD's zero-point and 300 K vibrations. The channel's edges are HSE06's at r²SCAN's lattice, with the valence edge raised as spin–orbit coupling raises r²SCAN's. The code is our DFT code, but for the channel's lattice and spin–orbit shift and the glass's ε∞, which are VASP's.", "check_against_measurements": {"summary": "This method failed its check, against internal photoemission from one group on 12 channels and photoemission from seven groups on silicon. Between channels, a change in the insulator's conduction edge over the channel's valence edge was 0.68 eV off (root mean square), where 0.5 was allowed and predicting no change gives 0.70. A change of insulator was 0.69 eV off for electrons, against 0.64, and 0.87 for holes, against 0.92. Without silica, both were about twice as far off as predicting no change. Against internal photoemission, the conduction edges of insulators other than silica lay 0.5 eV too low on silicon, on average, and 0.5 eV too high on germanium. Barriers for holes were 0.7 eV too high on average, and Al₂O₃'s and HfO₂'s on silicon 0.9 to 2.3 eV too high. Nine of the alloy channels weren't compared, SiGe among them. The channel's gap, which the barrier for electrons subtracts, is unchecked, as are the density, the permittivity and the bonds.", "properties": {}}, "caveats": ["The potential feels no long-range field, and it sets where the ions near the interface end up, and so the interface's dipole. Melting eight pairs again in r²SCAN moved their mean barriers by up to 0.7 eV, and the standard errors leave that out.", "A stack has a gap if r²SCAN gives it over 0.3 eV at its one k-point. The others are averaged in, and the mean is unsound if they are the majority.", "By our own rule, a cell is partly crystallised if its cations' strongest Bragg peak is over half a perfect crystal's. Glassy ones have 0.15 to 0.4 of it, and some lie between.", "The hybrid's gaps of these glasses can miss those of real films by about 2 eV either way. Silica's is 9.9 eV against a measured 8.9 (Afanas'ev and Stesmans, 2000)."], "this_stack": {"electron_barrier_ev": 1.756, "hole_barrier_ev": 2.924, "r2scan_gap_at_one_k_point_ev": 1.112}, "mean_of_all_stacks": {"electron_barrier_ev": 1.502, "hole_barrier_ev": 3.181, "percent_with_a_gap": 100.0}, "partly_crystallised": false, "strongest_bragg_peak_of_the_cations": 0.398, "mean_atom_of_the_channel_faces": {"bonds_to_insulator_anions": 2.062, "bonds_to_insulator_cations": 0.0, "bonds_along_the_face": 0.0, "share_with_under_four_bonds": 0.0}, "largest_force_left_ev_angstrom": 0.047, "quench_ps": 13.8, "structure_from_learned_potential": {"lattice_angstrom": [[11.106, 0.0, 0.0], [0.0, 11.106, 0.0], [0.0, 0.0, 30.79]], "sites_fractional": [["Si", 0.9812, 0.9791, 0.4484], ["Ge", 0.271, 0.2652, 0.4592], ["Si", 0.004, 0.5098, 0.4431], ["Ge", 0.2134, 0.714, 0.4582], ["Si", 0.5365, 0.0123, 0.4586], ["Ge", 0.7329, 0.2365, 0.4519], ["Si", 0.4938, 0.4617, 0.4556], ["Ge", 0.7833, 0.773, 0.4394], ["Si", 0.127, 0.3696, 0.4082], ["Ge", 0.3836, 0.1161, 0.4135], ["Si", 0.1217, 0.8678, 0.408], ["Ge", 0.383, 0.616, 0.4142], ["Si", 0.6166, 0.3668, 0.4041], ["Ge", 0.8792, 0.1244, 0.4061], ["Si", 0.6228, 0.8812, 0.4052], ["Ge", 0.8885, 0.6265, 0.3961], ["Si", 0.0048, 0.2495, 0.362], ["Ge", 0.2496, 0.9993, 0.3649], ["Si", 0.0108, 0.7561, 0.3571], ["Ge", 0.2501, 0.5012, 0.3635], ["Si", 0.4973, 0.241, 0.3615], ["Ge", 0.7472, 0.0047, 0.3601], ["Si", 0.4995, 0.7474, 0.364], ["Ge", 0.7431, 0.4977, 0.3605], ["Si", 0.1223, 0.125, 0.3156], ["Ge", 0.3778, 0.375, 0.3156], ["Si", 0.1223, 0.625, 0.3156], ["Ge", 0.3778, 0.875, 0.3156], ["Si", 0.6223, 0.125, 0.3156], ["Ge", 0.8778, 0.375, 0.3156], ["Si", 0.6223, 0.625, 0.3156], ["Ge", 0.8778, 0.875, 0.3156], ["Si", 0.0027, 0.0, 0.2705], ["Ge", 0.2472, 0.25, 0.2705], ["Si", 0.0027, 0.5, 0.2705], ["Ge", 0.2472, 0.75, 0.2705], ["Si", 0.5027, 0.0, 0.2705], ["Ge", 0.7472, 0.25, 0.2705], ["Si", 0.5027, 0.5, 0.2705], ["Ge", 0.7472, 0.75, 0.2705], ["Si", 0.1223, 0.375, 0.2254], ["Ge", 0.3778, 0.125, 0.2254], ["Si", 0.1223, 0.875, 0.2254], ["Ge", 0.3778, 0.625, 0.2254], ["Si", 0.6223, 0.375, 0.2254], ["Ge", 0.8778, 0.125, 0.2254], ["Si", 0.6223, 0.875, 0.2254], ["Ge", 0.8778, 0.625, 0.2254], ["Si", 0.0027, 0.25, 0.1803], ["Ge", 0.2472, 0.0, 0.1803], ["Si", 0.0027, 0.75, 0.1803], ["Ge", 0.2472, 0.5, 0.1803], ["Si", 0.5027, 0.25, 0.1803], ["Ge", 0.7472, 0.0, 0.1803], ["Si", 0.5027, 0.75, 0.1803], ["Ge", 0.7472, 0.5, 0.1803], ["Si", 0.1223, 0.125, 0.1353], ["Ge", 0.3778, 0.375, 0.1353], ["Si", 0.1223, 0.625, 0.1353], ["Ge", 0.3778, 0.875, 0.1353], ["Si", 0.6223, 0.125, 0.1353], ["Ge", 0.8778, 0.375, 0.1353], ["Si", 0.6223, 0.625, 0.1353], ["Ge", 0.8778, 0.875, 0.1353], ["Si", 0.006, 0.0025, 0.0862], ["Ge", 0.2475, 0.2488, 0.0909], ["Si", 0.0023, 0.5015, 0.0901], ["Ge", 0.2516, 0.7497, 0.0877], ["Si", 0.5041, 0.0001, 0.0925], ["Ge", 0.7564, 0.2431, 0.0899], ["Si", 0.5087, 0.4995, 0.0883], ["Ge", 0.7464, 0.7504, 0.0883], ["Si", 0.1097, 0.361, 0.048], ["Ge", 0.3875, 0.1267, 0.0483], ["Si", 0.1312, 0.8812, 0.0401], ["Ge", 0.3974, 0.6346, 0.0414], ["Si", 0.6345, 0.3685, 0.0458], ["Ge", 0.8924, 0.1366, 0.0385], ["Si", 0.6221, 0.8843, 0.046], ["Ge", 0.8802, 0.6309, 0.0424], ["Si", 0.9608, 0.261, 0.9755], ["Ge", 0.2838, 0.9942, 0.9965], ["Si", 0.0308, 0.7327, 0.9987], ["Ge", 0.2379, 0.5054, 0.0122], ["Si", 0.5277, 0.23, 0.0033], ["Ge", 0.7331, 0.0226, 0.9982], ["Si", 0.4952, 0.7904, 0.9955], ["Ge", 0.7771, 0.473, 0.9983], ["O", 0.6562, 0.8495, 0.8127], ["O", 0.6601, 0.437, 0.8379], ["O", 0.1513, 0.6225, 0.7869], ["Zr", 0.3054, 0.0645, 0.626], ["O", 0.9507, 0.4275, 0.7852], ["Zr", 0.8805, 0.0612, 0.8976], ["O", 0.5405, 0.197, 0.8239], ["O", 0.0409, 0.5016, 0.6127], ["O", 0.4546, 0.5212, 0.6731], ["O", 0.01, 0.7454, 0.9465], ["Zr", 0.8391, 0.8651, 0.8061], ["O", 0.6917, 0.895, 0.5609], ["O", 0.4693, 0.9708, 0.7839], ["O", 0.9029, 0.8246, 0.6223], ["O", 0.1221, 0.4352, 0.877], ["O", 0.6297, 0.9767, 0.6347], ["O", 0.2641, 0.0826, 0.9476], ["Zr", 0.0623, 0.8222, 0.8843], ["O", 0.7258, 0.4514, 0.7346], ["Zr", 0.7652, 0.5106, 0.5162], ["Zr", 0.81, 0.9773, 0.6107], ["O", 0.8667, 0.2901, 0.634], ["Zr", 0.1073, 0.7867, 0.7644], ["Zr", 0.2386, 0.5473, 0.8347], ["O", 0.9075, 0.7191, 0.7751], ["O", 0.7674, 0.9585, 0.9449], ["O", 0.9185, 0.4044, 0.9753], ["O", 0.3887, 0.3727, 0.4746], ["La", 0.2115, 0.5909, 0.6623], ["Zr", 0.7252, 0.3295, 0.6792], ["O", 0.1824, 0.9274, 0.636], ["O", 0.2707, 0.111, 0.8196], ["O", 0.1821, 0.1912, 0.601], ["O", 0.4258, 0.929, 0.5971], ["O", 0.2925, 0.2436, 0.8842], ["Zr", 0.3675, 0.2677, 0.818], ["O", 0.9227, 0.5786, 0.8943], ["O", 0.8718, 0.1898, 0.9418], ["O", 0.084, 0.9645, 0.7265], ["O", 0.0343, 0.8649, 0.8195], ["O", 0.0333, 0.2121, 0.7752], ["Zr", 0.5558, 0.0423, 0.5707], ["O", 0.7054, 0.4821, 0.9472], ["O", 0.0608, 0.2487, 0.691], ["O", 0.5149, 0.7697, 0.7153], ["O", 0.3853, 0.8759, 0.9791], ["O", 0.7633, 0.2968, 0.5041], ["Zr", 0.3132, 0.336, 0.5703], ["Zr", 0.0363, 0.8829, 0.6655], ["O", 0.1214, 0.613, 0.9927], ["O", 0.2127, 0.739, 0.5158], ["O", 0.0745, 0.7334, 0.7007], ["O", 0.8965, 0.4614, 0.4727], ["O", 0.2215, 0.899, 0.8746], ["Zr", 0.6135, 0.6027, 0.7027], ["O", 0.5119, 0.9467, 0.5059], ["O", 0.803, 0.2214, 0.7268], ["O", 0.7022, 0.1377, 0.5826], ["Zr", 0.2866, 0.8094, 0.5732], ["O", 0.4016, 0.4487, 0.8389], ["O", 0.855, 0.9971, 0.7655], ["Zr", 0.5076, 0.5868, 0.6066], ["Zr", 0.5405, 0.5723, 0.8328], ["O", 0.5539, 0.9354, 0.8879], ["Zr", 0.7742, 0.4867, 0.8885], ["O", 0.7819, 0.4281, 0.5721], ["O", 0.168, 0.6594, 0.8851], ["O", 0.8636, 0.339, 0.8612], ["O", 0.2556, 0.3906, 0.6319], ["Zr", 0.0321, 0.3165, 0.836], ["O", 0.4459, 0.7124, 0.5523], ["O", 0.424, 0.1635, 0.5831], ["O", 0.2464, 0.4424, 0.7167], ["Zr", 0.6776, 0.8209, 0.9053], ["Zr", 0.949, 0.1102, 0.7272], ["La", 0.2951, 0.0531, 0.7418], ["Zr", 0.386, 0.3387, 0.6903], ["O", 0.7214, 0.6972, 0.4852], ["O", 0.6199, 0.1324, 0.9823], ["O", 0.5878, 0.7553, 0.957], ["O", 0.048, 0.0543, 0.4855], ["O", 0.0959, 0.598, 0.471], ["O", 0.9128, 0.6115, 0.5437], ["O", 0.3868, 0.9708, 0.6808], ["Zr", 0.0997, 0.1095, 0.5452], ["O", 0.8535, 0.8618, 0.8751], ["O", 0.2333, 0.2245, 0.5136], ["O", 0.2833, 0.8285, 0.759], ["O", 0.6629, 0.6496, 0.876], ["O", 0.3893, 0.6816, 0.8267], ["O", 0.911, 0.0245, 0.6667], ["Zr", 0.8326, 0.2569, 0.5661], ["O", 0.3734, 0.7176, 0.6298], ["O", 0.3071, 0.1823, 0.676], ["O", 0.0303, 0.151, 0.8632], ["O", 0.3817, 0.2619, 0.7534], ["Zr", 0.5844, 0.0184, 0.833], ["O", 0.2445, 0.4633, 0.954], ["Zr", 0.4558, 0.7925, 0.7762], ["O", 0.7598, 0.0759, 0.845], ["Zr", 0.0782, 0.5521, 0.9255], ["O", 0.6789, 0.488, 0.6502], ["O", 0.9285, 0.0664, 0.5718], ["O", 0.2097, 0.462, 0.5445], ["Zr", 0.5027, 0.8546, 0.6554], ["O", 0.0111, 0.2829, 0.5619], ["O", 0.4585, 0.4324, 0.5803], ["Zr", 0.2734, 0.2808, 0.9446], ["Zr", 0.1941, 0.0697, 0.8809], ["O", 0.5886, 0.5021, 0.4915], ["O", 0.0378, 0.9813, 0.9144], ["O", 0.5705, 0.6207, 0.7728], ["Zr", 0.0908, 0.5922, 0.5494], ["O", 0.094, 0.257, 0.955], ["O", 0.6284, 0.1209, 0.4714], ["O", 0.4412, 0.291, 0.9675], ["O", 0.6139, 0.7071, 0.6435], ["La", 0.834, 0.6111, 0.6194], ["Zr", 0.0581, 0.3239, 0.6274], ["Zr", 0.6065, 0.7671, 0.5298], ["O", 0.7875, 0.6591, 0.6993], ["O", 0.1948, 0.3758, 0.803], ["La", 0.7399, 0.2811, 0.7984], ["O", 0.1504, 0.706, 0.5962], ["Zr", 0.8804, 0.5614, 0.7428], ["Zr", 0.0946, 0.3702, 0.7405], ["O", 0.6639, 0.628, 0.5658], ["O", 0.221, 0.98, 0.5579], ["O", 0.8815, 0.8814, 0.4654], ["O", 0.5592, 0.2797, 0.6816], ["O", 0.0004, 0.4914, 0.7026]]}, "structure_after_r2scan": {"lattice_angstrom": [[11.106, 0.0, 0.0], [0.0, 11.106, 0.0], [0.0, 0.0, 30.79]], "sites_fractional": [["Si", 0.9769, 0.9777, 0.4476], ["Ge", 0.2663, 0.2666, 0.4587], ["Si", 0.9997, 0.5084, 0.4429], ["Ge", 0.207, 0.7144, 0.4568], ["Si", 0.5314, 0.0109, 0.4573], ["Ge", 0.7255, 0.2349, 0.4516], ["Si", 0.4867, 0.4627, 0.4548], ["Ge", 0.7814, 0.7722, 0.4399], ["Si", 0.1237, 0.368, 0.4084], ["Ge", 0.3788, 0.1168, 0.4139], ["Si", 0.1175, 0.8666, 0.4073], ["Ge", 0.3774, 0.6175, 0.4145], ["Si", 0.6121, 0.3662, 0.4044], ["Ge", 0.8752, 0.126, 0.4067], ["Si", 0.6213, 0.8783, 0.4054], ["Ge", 0.8838, 0.6257, 0.3963], ["Si", 0.0026, 0.2483, 0.3616], ["Ge", 0.2478, 0.9976, 0.3641], ["Si", 0.0073, 0.7535, 0.3567], ["Ge", 0.2475, 0.4994, 0.3633], ["Si", 0.4951, 0.2399, 0.3611], ["Ge", 0.7459, 0.0034, 0.3601], ["Si", 0.4973, 0.7465, 0.3636], ["Ge", 0.7405, 0.4951, 0.3602], ["Si", 0.1223, 0.125, 0.3156], ["Ge", 0.3778, 0.375, 0.3156], ["Si", 0.1223, 0.625, 0.3156], ["Ge", 0.3778, 0.875, 0.3156], ["Si", 0.6223, 0.125, 0.3156], ["Ge", 0.8778, 0.375, 0.3156], ["Si", 0.6223, 0.625, 0.3156], ["Ge", 0.8778, 0.875, 0.3156], ["Si", 0.0027, 0.0, 0.2705], ["Ge", 0.2472, 0.25, 0.2705], ["Si", 0.0027, 0.5, 0.2705], ["Ge", 0.2472, 0.75, 0.2705], ["Si", 0.5027, 0.0, 0.2705], ["Ge", 0.7472, 0.25, 0.2705], ["Si", 0.5027, 0.5, 0.2705], ["Ge", 0.7472, 0.75, 0.2705], ["Si", 0.1223, 0.375, 0.2254], ["Ge", 0.3778, 0.125, 0.2254], ["Si", 0.1223, 0.875, 0.2254], ["Ge", 0.3778, 0.625, 0.2254], ["Si", 0.6223, 0.375, 0.2254], ["Ge", 0.8778, 0.125, 0.2254], ["Si", 0.6223, 0.875, 0.2254], ["Ge", 0.8778, 0.625, 0.2254], ["Si", 0.0027, 0.25, 0.1803], ["Ge", 0.2472, 0.0, 0.1803], ["Si", 0.0027, 0.75, 0.1803], ["Ge", 0.2472, 0.5, 0.1803], ["Si", 0.5027, 0.25, 0.1803], ["Ge", 0.7472, 0.0, 0.1803], ["Si", 0.5027, 0.75, 0.1803], ["Ge", 0.7472, 0.5, 0.1803], ["Si", 0.1223, 0.125, 0.1353], ["Ge", 0.3778, 0.375, 0.1353], ["Si", 0.1223, 0.625, 0.1353], ["Ge", 0.3778, 0.875, 0.1353], ["Si", 0.6223, 0.125, 0.1353], ["Ge", 0.8778, 0.375, 0.1353], ["Si", 0.6223, 0.625, 0.1353], ["Ge", 0.8778, 0.875, 0.1353], ["Si", 0.0032, 0.0045, 0.0863], ["Ge", 0.2443, 0.2523, 0.0916], ["Si", 0.0009, 0.5021, 0.0902], ["Ge", 0.2505, 0.7489, 0.0876], ["Si", 0.5009, 0.0018, 0.0928], ["Ge", 0.754, 0.2441, 0.0899], ["Si", 0.5065, 0.5009, 0.0885], ["Ge", 0.7444, 0.7513, 0.089], ["Si", 0.1028, 0.3576, 0.0477], ["Ge", 0.3804, 0.1271, 0.0488], ["Si", 0.127, 0.8805, 0.0406], ["Ge", 0.3898, 0.6284, 0.0401], ["Si", 0.6302, 0.3689, 0.0458], ["Ge", 0.8852, 0.1346, 0.0377], ["Si", 0.6168, 0.8822, 0.047], ["Ge", 0.8753, 0.6305, 0.0423], ["Si", 0.951, 0.2563, 0.9753], ["Ge", 0.2795, 0.9907, 0.9973], ["Si", 0.0243, 0.7328, 0.9995], ["Ge", 0.2262, 0.5024, 0.0119], ["Si", 0.5194, 0.2314, 0.0042], ["Ge", 0.7215, 0.0217, 0.9992], ["Si", 0.4887, 0.7866, 0.9984], ["Ge", 0.7742, 0.4714, 0.9984], ["O", 0.6341, 0.8516, 0.8097], ["O", 0.6404, 0.438, 0.8366], ["O", 0.1295, 0.6241, 0.7872], ["Zr", 0.2915, 0.0638, 0.6253], ["O", 0.9298, 0.4294, 0.7858], ["Zr", 0.861, 0.0628, 0.8973], ["O", 0.5176, 0.1947, 0.824], ["O", 0.0282, 0.5025, 0.613], ["O", 0.4358, 0.5228, 0.673], ["O", 0.9961, 0.7454, 0.9476], ["Zr", 0.818, 0.8678, 0.8052], ["O", 0.6783, 0.8939, 0.5599], ["O", 0.4443, 0.971, 0.7852], ["O", 0.8874, 0.8227, 0.6224], ["O", 0.0992, 0.4351, 0.877], ["O", 0.617, 0.9771, 0.6339], ["O", 0.2566, 0.0753, 0.9478], ["Zr", 0.0418, 0.8196, 0.8837], ["O", 0.7023, 0.4508, 0.7337], ["Zr", 0.758, 0.5096, 0.515], ["Zr", 0.7953, 0.9754, 0.6092], ["O", 0.8498, 0.2923, 0.6338], ["Zr", 0.0877, 0.7877, 0.7637], ["Zr", 0.2178, 0.5483, 0.8347], ["O", 0.8837, 0.7212, 0.7742], ["O", 0.7525, 0.9591, 0.9455], ["O", 0.9162, 0.4034, 0.9744], ["O", 0.383, 0.3736, 0.4752], ["La", 0.1993, 0.5928, 0.661], ["Zr", 0.7045, 0.3296, 0.6787], ["O", 0.1667, 0.9308, 0.6373], ["O", 0.2448, 0.1137, 0.8198], ["O", 0.1699, 0.1929, 0.6001], ["O", 0.4138, 0.9294, 0.5963], ["O", 0.2756, 0.2419, 0.8852], ["Zr", 0.3449, 0.2669, 0.8183], ["O", 0.9035, 0.5806, 0.8949], ["O", 0.856, 0.1909, 0.9418], ["O", 0.0639, 0.966, 0.7267], ["O", 0.0126, 0.8632, 0.8191], ["O", 0.0119, 0.2148, 0.7745], ["Zr", 0.542, 0.0418, 0.5688], ["O", 0.6985, 0.4793, 0.9478], ["O", 0.0423, 0.252, 0.6905], ["O", 0.4977, 0.7706, 0.7147], ["O", 0.381, 0.873, 0.9806], ["O", 0.7537, 0.2987, 0.5036], ["Zr", 0.3013, 0.3352, 0.5695], ["Zr", 0.0195, 0.8838, 0.6651], ["O", 0.1145, 0.6142, 0.9924], ["O", 0.2066, 0.7417, 0.5142], ["O", 0.0593, 0.7344, 0.6999], ["O", 0.8962, 0.4595, 0.4743], ["O", 0.1997, 0.899, 0.8738], ["Zr", 0.5923, 0.602, 0.7024], ["O", 0.5006, 0.9465, 0.5045], ["O", 0.7826, 0.2227, 0.7265], ["O", 0.6889, 0.1354, 0.5811], ["Zr", 0.2768, 0.8095, 0.5717], ["O", 0.3804, 0.4486, 0.8391], ["O", 0.8358, 0.0002, 0.7649], ["Zr", 0.4963, 0.5875, 0.6051], ["Zr", 0.5196, 0.5724, 0.8326], ["O", 0.5399, 0.9292, 0.8885], ["Zr", 0.7561, 0.4878, 0.8877], ["O", 0.7688, 0.429, 0.5714], ["O", 0.148, 0.6578, 0.8854], ["O", 0.842, 0.338, 0.8607], ["O", 0.2418, 0.3894, 0.6319], ["Zr", 0.0112, 0.3166, 0.8354], ["O", 0.4368, 0.7126, 0.5514], ["O", 0.4116, 0.1633, 0.583], ["O", 0.2257, 0.4447, 0.7161], ["Zr", 0.6634, 0.8179, 0.9074], ["Zr", 0.929, 0.1121, 0.726], ["La", 0.2749, 0.0525, 0.7411], ["Zr", 0.3647, 0.3381, 0.69], ["O", 0.7203, 0.6955, 0.4857], ["O", 0.6102, 0.1326, 0.9831], ["O", 0.5798, 0.7493, 0.9595], ["O", 0.043, 0.0519, 0.4853], ["O", 0.091, 0.5981, 0.4707], ["O", 0.9023, 0.6115, 0.5439], ["O", 0.3745, 0.9728, 0.6798], ["Zr", 0.0871, 0.1101, 0.5447], ["O", 0.8329, 0.8605, 0.8747], ["O", 0.2246, 0.2251, 0.5129], ["O", 0.2636, 0.8276, 0.758], ["O", 0.6436, 0.649, 0.8759], ["O", 0.368, 0.6808, 0.8254], ["O", 0.8933, 0.0251, 0.6659], ["Zr", 0.8181, 0.2572, 0.5665], ["O", 0.3601, 0.7185, 0.6284], ["O", 0.2871, 0.1813, 0.6759], ["O", 0.0084, 0.1513, 0.863], ["O", 0.3581, 0.2635, 0.7535], ["Zr", 0.5625, 0.0159, 0.8335], ["O", 0.225, 0.4556, 0.954], ["Zr", 0.4372, 0.7927, 0.7755], ["O", 0.7381, 0.0747, 0.8447], ["Zr", 0.0594, 0.5491, 0.9264], ["O", 0.6585, 0.4871, 0.6488], ["O", 0.9168, 0.0655, 0.5713], ["O", 0.1959, 0.4614, 0.545], ["Zr", 0.4899, 0.8555, 0.6545], ["O", 0.9966, 0.2825, 0.562], ["O", 0.4449, 0.4329, 0.5796], ["Zr", 0.2629, 0.2749, 0.946], ["Zr", 0.172, 0.0693, 0.882], ["O", 0.5802, 0.507, 0.4909], ["O", 0.0173, 0.98, 0.9138], ["O", 0.5493, 0.62, 0.7723], ["Zr", 0.0794, 0.5939, 0.548], ["O", 0.0831, 0.2411, 0.9543], ["O", 0.6246, 0.1172, 0.4715], ["O", 0.4316, 0.2927, 0.9685], ["O", 0.5981, 0.7069, 0.6431], ["La", 0.8203, 0.6077, 0.6199], ["Zr", 0.0451, 0.3247, 0.6267], ["Zr", 0.5975, 0.7651, 0.5279], ["O", 0.7671, 0.6569, 0.6989], ["O", 0.1738, 0.3778, 0.8029], ["La", 0.7169, 0.2779, 0.7985], ["O", 0.1391, 0.7074, 0.5943], ["Zr", 0.8571, 0.5612, 0.7434], ["Zr", 0.0739, 0.3733, 0.7403], ["O", 0.653, 0.6285, 0.5653], ["O", 0.2087, 0.9812, 0.559], ["O", 0.878, 0.8811, 0.4659], ["O", 0.5384, 0.28, 0.6821], ["O", 0.9776, 0.4933, 0.7033]]}, "definitions": "The barrier for holes is the channel's valence edge less the insulator's, and that for electrons is the insulator's conduction edge less the channel's. By our own rule, the glass's valence edge passes over one filled level for every 20 anions, which in oxides usually puts it 0.2 to 0.7 eV under the highest, and with nitrogen can put it further. Its conduction edge passes over up to as many empty levels that are spread over fewer than ten atoms.", "run_times": ["r²SCAN and HSE06 on the channel's crystal in our DFT code (8 atoms): 40 s on 16 vCPUs (AMD EPYC).", "melt, quench and vibrations of the glass with PET-MAD, 6 runs (103 atoms): 1,222 to 3,414 s each on 4 vCPUs (AMD EPYC, Intel Xeon).", "r²SCAN relaxation of the glass in our DFT code, 6 runs (103 atoms): 112 to 885 s each on 16 vCPUs (AMD EPYC, Intel Xeon).", "levels of the glass in our DFT code, once with HSE06 and twice with dielectric-dependent PBE0, 6 runs (103 atoms): 249 to 346 s each on 16 vCPUs (AMD EPYC, Intel Xeon).", "melt and quench of the insulator on the channel with PET-MAD, 10 runs (219 atoms): 599 to 1,039 s each on 16 vCPUs (AMD EPYC, Intel Xeon).", "r²SCAN relaxation of the stack in our DFT code, 10 runs (219 atoms): 155 to 654 s each on 16 vCPUs (Intel Xeon)."]}